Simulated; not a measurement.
{"formula": "MoAl12", "space_group": "Im-3", "property": "shifts of the vibrations at Γ with pressure", "method": {"name": "harmonic modes at Γ, from force constants by perturbation theory in r²SCAN, in cells with 2% less and more volume, with the shape and atoms relaxed", "program": "The DFT code, with our own scripts for the modes and their slopes", "known_error": "In our only test on a metal, Sb, the slope was nearly twice the measured one, while in 14 insulators without moments, half of 62 measured slopes, all under 10 cm⁻¹ per GPa, were met within 0.4."}, "notes": ["A Grüneisen parameter is −d ln ν/d ln V, and a slope is that times the frequency over the bulk modulus, both at zero pressure and 0 K.", "In our tests, two codes' Grüneisen parameters differed by up to 0.15 for lines above 170 cm⁻¹, and mostly by up to 0.4 for those from 90 to 150, and none under 90 was compared. For a line near 90 cm⁻¹ that pressure softens fast, they were −5.9 and −4.4.", "The k-points can move a metal's low modes far: in our tests a denser mesh raised one by half in one metal, and made a large imaginary one real in another."], "caution": "Some of these results are doubtful; see the notes after them.", "structure": {"cell": {"a": 7.536}, "sites": [["Mo", "2a", 0, 0, 0], ["Al", "24g", 0, 0.1868, 0.3073]], "relaxed_in": "r²SCAN", "starting_structure": "a calculated one from the Materials Project"}, "values": {"highest_mode_slope_cm-1_per_GPa": 5.5, "highest_mode_gruneisen_parameter": 1.36, "least_gruneisen_parameter_of_modes_from_50_cm-1": -0.1, "modes": [{"frequency_cm-1": 152, "symmetry": "Tg", "allowed_in": "Raman", "gruneisen_parameter": -0.1, "slope_cm-1_per_GPa": -0.1, "kinetic_energy_and_motion": "Al 100%"}, {"frequency_cm-1": 168, "symmetry": "Ag", "allowed_in": "Raman", "gruneisen_parameter": 3.8, "slope_cm-1_per_GPa": 6.7, "kinetic_energy_and_motion": "Al 100%"}, {"frequency_cm-1": 188, "symmetry": "Tg", "allowed_in": "Raman", "gruneisen_parameter": 1.33, "slope_cm-1_per_GPa": 2.6, "kinetic_energy_and_motion": "Al 100%"}, {"frequency_cm-1": 201, "symmetry": "Tu", "allowed_in": "infrared", "gruneisen_parameter": 1.9, "slope_cm-1_per_GPa": 4.0, "kinetic_energy_and_motion": "Al 52%, Mo 48%"}, {"frequency_cm-1": 211, "symmetry": "Eg", "allowed_in": "Raman", "gruneisen_parameter": 2.68, "slope_cm-1_per_GPa": 6.0, "kinetic_energy_and_motion": "Al 100%"}, {"frequency_cm-1": 213, "symmetry": "Tu", "allowed_in": "infrared", "gruneisen_parameter": 1.58, "slope_cm-1_per_GPa": 3.6, "kinetic_energy_and_motion": "Al 98%"}, {"frequency_cm-1": 229, "symmetry": "Au", "allowed_in": "neither Raman nor infrared", "gruneisen_parameter": 0.37, "slope_cm-1_per_GPa": 0.9, "kinetic_energy_and_motion": "Al 100%"}, {"frequency_cm-1": 242, "symmetry": "Tg", "allowed_in": "Raman", "gruneisen_parameter": 1.14, "slope_cm-1_per_GPa": 2.9, "kinetic_energy_and_motion": "Al 100%"}, {"frequency_cm-1": 246, "symmetry": "Eu", "allowed_in": "neither Raman nor infrared", "gruneisen_parameter": 1.61, "slope_cm-1_per_GPa": 4.2, "kinetic_energy_and_motion": "Al 100%"}, {"frequency_cm-1": 251, "symmetry": "Tu", "allowed_in": "infrared", "gruneisen_parameter": 1.83, "slope_cm-1_per_GPa": 4.9, "kinetic_energy_and_motion": "Al 86%"}, {"frequency_cm-1": 308, "symmetry": "Tu", "allowed_in": "infrared", "gruneisen_parameter": 1.72, "slope_cm-1_per_GPa": 5.6, "kinetic_energy_and_motion": "Al 89%"}, {"frequency_cm-1": 317, "symmetry": "Tg", "allowed_in": "Raman", "gruneisen_parameter": 1.23, "slope_cm-1_per_GPa": 4.1, "kinetic_energy_and_motion": "Al 100%"}, {"frequency_cm-1": 328, "symmetry": "Eg", "allowed_in": "Raman", "gruneisen_parameter": 1.87, "slope_cm-1_per_GPa": 6.5, "kinetic_energy_and_motion": "Al 100%"}, {"frequency_cm-1": 328, "symmetry": "Tu", "allowed_in": "infrared", "gruneisen_parameter": 1.61, "slope_cm-1_per_GPa": 5.6, "kinetic_energy_and_motion": "Al 97%"}, {"frequency_cm-1": 382, "symmetry": "Ag", "allowed_in": "Raman", "gruneisen_parameter": 1.36, "slope_cm-1_per_GPa": 5.5, "kinetic_energy_and_motion": "Al 100%"}], "bulk_modulus_GPa": 95}, "ground_state": {"method": "r²SCAN", "program": "dft", "energy_above_hull_meV_per_atom": 15, "magnetic_order": "none"}, "notes_on_the_results": {"notes": ["If it's really a metal, free electrons largely hide the infrared lines.", "A separate calculation of its harmonic spectrum, by frozen waves, found no imaginary mode at its own wavevectors."]}, "run_times": {"this_property": ["r²SCAN relaxation in a fixed cell, 3 runs (13 atoms, 8×8×8 k-mesh, 4 steps): 9 to 12 s each on 16 vCPUs (AMD EPYC), summing to 31 s.", "r²SCAN DFPT Γ-point phonons with their ground state, 3 runs (13 atoms, 8×8×8 k-mesh): 2.3 to 3.0 min each on 16 vCPUs (AMD EPYC), summing to 7.8 min.", "Together these used 2.2 vCPU-hours."]}}